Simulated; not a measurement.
{"formula": "Ru", "space_group": "P6_3/mmc", "property": "the elastic constants, and the bulk, shear and Young's moduli", "method": {"name": "small strains, starting from the crystal as relaxed in MS2", "program": "VASP 6.6.1", "run_in": "MS2", "as_run": ["VASP strained the relaxed crystal, in MS2."], "in_general": "The cell is strained slightly along each independent direction, its atoms are relaxed, and the elastic constants are read from the stresses, in the ground state's own method and magnetic order. The moduli are Hill's means for a dense polycrystal at 0 K. They say how a perfect crystal gives at first, and nothing of when it yields or breaks. Our DFT code, VASP or ABINIT gives the forces and stresses, and our own scripts fit the constants to them. Outside our DFT code they also relax the atoms, and they correct VASP's stress for its cutoff."}, "notes": ["VASP strained the relaxed crystal, in MS2."], "values": {"bulk_modulus_in_GPa": 351, "shear_modulus_in_GPa": 218, "Young's_modulus_in_GPa": 542}, "structure": {"cell": {"a": 2.695, "c": 4.249}, "sites": [["Ru", "2c", "1/3", "2/3", 0.25]], "relaxed_in": "MS2", "starting_structure": "a measured one from the Crystallography Open Database"}, "notes_on_the_results": {"notes": ["Elastic constants in GPa (atoms relaxed under strains of about 2%, x along a and y in the plane of a and b): C₁₁ = 634, C₁₂ = 206, C₁₃ = 192, C₃₃ = 717, C₄₄ = 207.", "A polycrystal, by Hill's mean: bulk modulus 351 GPa, shear modulus 218 GPa, Young's modulus 542 GPa, Poisson's ratio 0.24."]}, "run_times": {"this_calculation": ["The learned potential PET-OMat, finite-difference Hessian to precondition DFT's relaxation, 4 runs (2 atoms): 1 to 11 s each on 4 vCPUs (AMD EPYC), summing to 24 s.", "VASP, MS2 relaxation in a fixed cell for the elastic constants, 2 runs (2 atoms, 17,100 k-points, 1 step): 95 s each on 16 vCPUs (AMD EPYC).", "VASP, MS2 relaxation in a fixed cell for the elastic constants, 2 runs (2 atoms, 17,100 k-points, 2 steps): 8.3 to 9.5 min each on 32 vCPUs (Intel Xeon).", "Together these used 10 vCPU-hours."]}}